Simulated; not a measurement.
{"subject": "Diffusion of one Co adatom on Co(0001) with Zn in a quarter of its top layer", "series": ["Adatoms on Co(0001) with Zn in a quarter of its top layer, in which the adatom changes", "Co adatoms on Co(0001), with a solute in a quarter of its top layer, in which the solute changes"], "substrate": "The cell has Co₆₀Zn₄ and one adatom, in 10.06 × 10.06 Å at 60°, and is 22.0 Å high. It was cut from the hcp crystal (a = 2.516 Å in RPBE, and r²SCAN+rVV10's c/a of 1.626), with close-packed rows along x, and its lowest 32 atoms are held. The added element's arrangement is a chosen model, p(2×2), and wasn't compared with others, such as mixed, clustered or misfitted ones. In RPBE the slab's moments of over 0.3 μB are all parallel. The clean slab was relaxed in each semilocal method, also from one random shake, which found nothing lower by over 0.02 eV. No other reconstruction was tried, whatever the real face does.", "method": {"RPBE": "Plane-wave PAW in the DFT code, with a cutoff of 420 eV (the middle of a smooth one), 3 × 3 k-points centred on Γ, Gaussian smearing of 0.15 eV extrapolated to zero, and a dipole correction. Spin is collinear, with a free moment. Each site and saddle is converged to 0.03 eV/Å on DFT's own forces, and each saddle's DFT curvature along its path is negative or nearly zero, unless a doubt says otherwise. Forces had an SCF tolerance of 1e-6 eV an atom, which is looser than the default. Each energy had the default, and the program's search for lower electronic states. In a magnetic slab that search keeps the order of the slab's moments.", "r²SCAN+rVV10": "Converged in the same way at its own lattice constant (-2.1%), with a cutoff of 510 eV. RPBE's points didn't give its barriers, so it had a search of its own, from those paths.", "search": "The learned potential PET-OMat-S v1.0.0, corrected to this case's 20 RPBE points, proposed the structures. From 10 unlike places it found 2 sites and traced 1 path between sites, and 5 exchanges with one surface atom, of which DFT followed the lowest if it came within about 0.6 eV of the hops. Every energy here is DFT's, but which sites a saddle joins, and the stability of each point in other directions, rest on that corrected potential. An exchange that DFT didn't follow can still end far below the adatom's lowest site.", "left_out": "The energies have no zero-point or thermal part, and no spin–orbit coupling. The cell is neutral, and the surface has no defects but those named."}, "known_errors": ["No measurement on a strained, capped, alloyed or partly covered metal was compared. Against 87 measured barriers on flat faces, mostly of metals, r²SCAN+rVV10's median error is 26% (0.08 eV), more often too high than too low, which misses our mark of 20%. Between cases that share an adatom or a substrate and differ by over 0.1 eV, it has the right order in 169 of 186 pairs, with a mean error of 47% of the mean difference. The measurements have errors too, and those of different laboratories sometimes differ severalfold. On the 67 that all three have, the median errors are 25% in r²SCAN+rVV10, 26% in PBEsol and 19% in RPBE.", "Against 26 measured adsorption energies of metal atoms, nearly all on metals, r²SCAN+rVV10's median error is 26% (0.53 eV; always guessing the measured median gives 15%), and it binds too strongly in 21. That misses our mark of 10%.", "A harder search from other starts, begun on another potential, was made for 24 random cases of this sort. It changed none of 31 barriers by over 0.03 eV, and 2 more had a value in only one of the searches. Rearranged structures are only met by chance, and it met one over 0.1 eV below the usual search's lowest in 1 of those cases. In one its lowest site was 1.6 eV (20%) higher.", "In 15 random cases on flat metals, two more layers with a finer k-mesh and more vacuum changed barriers by a mean of 0.01 eV (2% of their mean size) and at most 0.03 eV, and adsorption energies by a mean of 0.04 eV (1% or less of their mean size) and at most 0.14 eV. In 1 case the larger cell gave no barrier. In one more the two cells' lowest sites were unlike structures, 2.8 eV apart.", "In 11 random cases on flat metals, a wider cell changed barriers by a mean of 0.01 eV (3% of their mean size) and at most 0.07 eV, and adsorption energies by a mean of 0.04 eV (1% of their mean size) and at most 0.11 eV. In one more the two cells' lowest sites were unlike structures, 1.1 eV apart."], "meanings": "An adsorption energy is from the clean slab and the free atom, and is negative where the atom binds. A barrier for hopping is the highest saddle on the lowest route that was found from the adatom's lowest site to a copy of it, less that site's energy. A structure counts as rearranged, and not as a site, if an atom of the slab has left its place, or if the adatom lies over 2 Å below where it would touch the slab from above (by covalent radii).", "energies_eV": {"barrier for hopping, in the easiest direction": {"RPBE": 0.78, "r²SCAN+rVV10": 0.621}, "adsorption energy": {"RPBE": -3.414, "r²SCAN+rVV10": -3.826}}, "rates_per_second": {"about": "At 25, 100, 250 and 400 °C, for crossing one copy of that saddle from the site that its barrier counts from, by transition-state theory with no tunnelling or recrossing. Every method takes RPBE's prefactors, which treat the adatom alone, on a held slab, as a quantum harmonic oscillator. The prefactors haven't been checked against measurements, and an error of 0.1 eV in a barrier changes a rate 49-fold at 25 °C and 5.6-fold at 400 °C.", "hopping, in the easiest direction": {"prefactor": "3.6e12, 3.6e12, 3.5e12, 3.5e12 (from vibrations of 3.4, 3.4 and 6.7 THz at the site, and 3.7 and 6.0 THz across the saddle)", "RPBE": "2.3e-1, 1.0e2, 1.1e5, 5.1e6", "r²SCAN+rVV10": "1.1e2, 1.5e4, 3.7e6, 7.9e7"}}, "routes_in_RPBE": {"barrier for hopping, in the easiest direction": "Routes of this height span the whole plane. On the corrected potential one of them has 2 moves, of 2.9 and 2.9 Å, and advances by (2.5, -4.3) Å."}, "sites_and_saddles_in_RPBE": {"lowest site": {"place": "an hcp hollow (above an atom of the second layer)", "nearest_neighbours_A": "3 Co at 2.28", "height_over_the_clean_slab's_outermost_atom_A": 1.32, "most_displaced_atom_of_the_slab": "Co, by 0.07 Å", "adatom's_Bader_charge_e": 0.03, "adatom's_Hirshfeld_moment_muB_along_the_top_layer's": 2.16, "change_in_the_work_function_eV": -0.39, "atoms_around_the_adatom_A": "Co 0.00 0.00 0.00; Co -1.32 -0.76 -1.70; Co 1.32 -0.76 -1.70; Co 0.00 1.52 -1.70; Zn -2.50 1.45 -1.26; Zn 0.00 -2.89 -1.26; Zn 2.50 1.45 -1.26; Co 0.00 0.00 -3.70"}, "saddle of the hop": {"energy_over_the_lowest_site_eV": 0.78, "place": "0.5 Å from a bridge", "nearest_neighbours_A": "1 Co at 2.16, 1 Zn at 2.42", "height_over_the_clean_slab's_outermost_atom_A": 1.48, "most_displaced_atom_of_the_slab": "Co, by 0.14 Å", "adatom's_Bader_charge_e": 0.09, "adatom's_Hirshfeld_moment_muB_along_the_top_layer's": 2.12, "change_in_the_work_function_eV": -0.47, "adatom's_rough_share_of_the_motion_along_the_path": 0.89, "atoms_around_the_adatom_A": "Co 0.00 0.00 0.00; Co -0.38 0.75 -1.99; Zn 0.96 -1.60 -1.53; Co -1.56 -1.48 -1.80; Co 2.14 0.64 -1.78; Co -2.86 0.67 -1.87; Co 0.92 2.87 -1.87; Zn -1.60 2.85 -1.44; Co -0.33 -0.79 -3.86; Co -0.34 -3.73 -1.89"}, "other site 1": {"energy_over_the_lowest_site_eV": 0.084, "place": "an fcc hollow (above no atom of the second layer)", "nearest_neighbours_A": "3 Co at 2.30", "height_over_the_clean_slab's_outermost_atom_A": 1.35, "most_displaced_atom_of_the_slab": "Co, by 0.07 Å", "adatom's_Bader_charge_e": 0.04, "adatom's_Hirshfeld_moment_muB_along_the_top_layer's": 2.18, "change_in_the_work_function_eV": -0.41, "atoms_around_the_adatom_A": "Co 0.00 0.00 0.00; Co 1.31 0.75 -1.73; Co -1.31 0.76 -1.73; Co 0.00 -1.51 -1.73; Zn -2.51 -1.45 -1.28; Zn 0.00 2.90 -1.28; Zn 2.51 -1.45 -1.28; Co -1.27 -0.73 -3.71; Co 0.00 1.47 -3.71; Co 1.27 -0.73 -3.71"}}, "in_the_other_searches": {"r²SCAN+rVV10": {"lowest site": {"place": "an fcc hollow (above no atom of the second layer)", "nearest_neighbours_A": "3 Co at 2.28", "size_of_the_adatom's_moment_muB": 2.34}, "saddle of the easiest hop": {"place": "0.6 Å from the site atop an atom", "nearest_neighbours_A": "1 Co at 2.17, 1 Zn at 2.44", "size_of_the_adatom's_moment_muB": 2.17}}}, "clean_surface": {"work_function_eV": {"RPBE": 4.58, "r²SCAN+rVV10": 4.88}, "top_layer's_d_band_centre_from_the_Fermi_level_eV": {"RPBE": {"Co": -1.41, "Zn": -6.64}}, "largest_Hirshfeld_moment_of_an_atom_muB": {"RPBE": 1.81, "r²SCAN+rVV10": 1.88}}, "free_atom": {"moment_muB": {"RPBE": 3.0, "r²SCAN+rVV10": 3.0}}, "run_times": ["r²SCAN+rVV10 relaxation of a bulk metal in the DFT code (2 atoms): 14 s on 8 vCPUs (AMD EPYC).", "r²SCAN+rVV10 relaxation of a clean slab (64 atoms): 321 s on 16 vCPUs (AMD EPYC).", "RPBE relaxation of a bulk metal in the DFT code (2 atoms): 13 s on 8 vCPUs (AMD EPYC).", "RPBE relaxation of a clean slab, 2 runs (64 atoms): 49 to 589 s each on 16 vCPUs (AMD EPYC, Intel Xeon).", "search for sites and paths on the learned potential PET-OMat-S v1.0.0 (65 atoms): 164 s on 8 vCPUs (AMD EPYC).", "RPBE single points that steer the search in the DFT code, 7 runs (65 atoms): 87 to 166 s each on 16 vCPUs (AMD EPYC, AMD EPYC 9755, Intel Xeon, Intel Xeon 6975P-C).", "search for sites and paths on the learned potential PET-OMat-S v1.0.0, corrected to the DFT points so far, 5 runs (65 atoms): 70 to 198 s each on 8 vCPUs (AMD EPYC, Intel Xeon).", "RPBE points that settle a minimum, and its search for lower states, in the DFT code, 2 runs (65 atoms): 356 to 440 s each on 16 vCPUs (Intel Xeon).", "RPBE points that settle a saddle, and its search for lower states, in the DFT code (65 atoms): 435 s on 16 vCPUs (Intel Xeon 6975P-C).", "RPBE single point of a clean slab, with the search for lower states, in the DFT code (64 atoms): 143 s on 16 vCPUs (AMD EPYC).", "RPBE states of a free atom in the DFT code (1 atoms): 30 s on 8 vCPUs (AMD EPYC).", "RPBE single points for the adatom's vibrations in the DFT code, 2 runs (65 atoms): 349 to 407 s each on 16 vCPUs (Intel Xeon).", "r²SCAN+rVV10 single point of a clean slab, with the search for lower states, in the DFT code (64 atoms): 660 s on 16 vCPUs (AMD EPYC 9755).", "r²SCAN+rVV10 states of a free atom in the DFT code (1 atoms): 152 s on 8 vCPUs (AMD EPYC).", "r²SCAN+rVV10 points that settle a minimum, and its search for lower states, in the DFT code, 2 runs (65 atoms): 341 to 476 s each on 16 vCPUs (AMD EPYC, Intel Xeon).", "r²SCAN+rVV10 points that settle a saddle, and its search for lower states, in the DFT code (65 atoms): 1,710 s on 16 vCPUs (Intel Xeon).", "r²SCAN+rVV10 single points that steer the search in the DFT code, 3 runs (65 atoms): 142 to 238 s each on 16 vCPUs (AMD EPYC, Intel Xeon, Intel Xeon 6975P-C)."]}